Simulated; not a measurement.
{"material": "amorphous Zr₃₅La₁₃Te₅₂ oxide", "nominal_atomic_percent": {"La": 4.43, "O": 65.93, "Te": 17.72, "Zr": 11.93}, "how_its_cells_were_made": "The learned potential PET-MAD-S 1.6 cooled 6 melts of about 100 atoms (starting temperature 3100 to 4100 K) at 69 to 91 K/ps, with its pressure corrected to DFT's, to 45% of their starting temperature, and then to 300 K in a few ps. VASP, in r²SCAN+rVV10 without spin, then relaxed each glass's atoms and volume at 0 K. Springs kept the hot anions from pairing. So fast a quench leaves more disorder than a real glass has, and the composition may really crystallise or unmix.", "cell": "Number 6 of 6. One cell's values scatter about the glass's.", "atoms_in_the_cell": {"La": 4, "O": 66, "Te": 18, "Zr": 12}, "structure": {"method": "A learned potential's quench, last relaxed in r²SCAN+rVV10 by our DFT code.", "cubic_cell_side_angstrom": 11.556, "positions_angstrom": {"La": [[7.83, 11.49, 7.8], [11.37, 11.29, 1.78], [6.4, 4.46, 4.96], [1.39, 4.31, 6.37]], "O": [[1.77, 10.17, 4.14], [6.07, 7.79, 10.65], [4.91, 6.85, 8.15], [3.65, 5.21, 6.52], [2.17, 3.48, 0.3], [0.31, 8.22, 7.54], [3.21, 0.57, 8.78], [4.61, 6.17, 0.83], [0.98, 1.73, 9.74], [11.27, 2.21, 0.9], [0.41, 10.95, 6.21], [6.92, 11.06, 5.15], [2.82, 10.87, 6.44], [11.42, 4.56, 2.09], [5.39, 0.19, 7.66], [11.38, 4.68, 10.86], [2.99, 8.34, 7.23], [8.28, 11.07, 10.19], [8.56, 8.41, 9.67], [3.7, 8.86, 9.65], [3.59, 4.94, 10.29], [11.51, 3.96, 8.46], [1.87, 0.95, 1.74], [8.93, 11.3, 1.01], [9.19, 3.5, 2.65], [5.0, 9.14, 5.67], [6.19, 9.37, 8.29], [7.69, 5.78, 3.49], [2.09, 4.82, 4.1], [10.99, 11.17, 10.86], [3.91, 8.45, 2.12], [11.5, 0.57, 4.03], [6.73, 4.58, 1.19], [5.15, 11.28, 2.94], [6.98, 8.65, 3.5], [8.96, 4.64, 7.85], [6.18, 4.44, 7.35], [7.98, 8.96, 0.98], [8.69, 3.88, 5.18], [6.35, 6.92, 5.77], [0.0, 8.26, 10.46], [10.62, 0.57, 8.36], [4.46, 10.19, 0.38], [11.22, 3.39, 4.75], [4.57, 6.11, 4.07], [6.11, 4.88, 10.07], [1.56, 9.61, 1.09], [1.73, 5.97, 8.83], [11.25, 5.98, 6.12], [1.71, 10.06, 8.63], [11.1, 8.63, 5.12], [7.91, 2.31, 7.27], [9.15, 5.9, 1.08], [9.37, 10.21, 3.39], [10.61, 9.05, 1.14], [2.77, 3.38, 8.29], [8.6, 2.26, 0.45], [7.51, 1.78, 9.7], [9.22, 9.95, 6.71], [5.89, 2.14, 4.45], [9.29, 1.0, 5.63], [2.48, 7.48, 4.88], [8.96, 4.24, 10.27], [5.18, 2.74, 9.0], [1.44, 1.7, 6.49], [2.31, 7.47, 11.2]], "Te": [[1.67, 0.48, 4.87], [6.84, 7.71, 8.96], [1.33, 2.79, 1.83], [5.02, 4.49, 0.09], [7.54, 0.88, 11.4], [7.42, 6.3, 1.73], [2.85, 6.32, 3.35], [0.63, 7.97, 0.71], [9.59, 2.75, 6.38], [7.76, 10.22, 2.37], [10.72, 1.33, 10.11], [10.24, 4.65, 3.7], [3.48, 10.31, 1.99], [4.21, 1.79, 7.72], [5.29, 0.4, 4.71], [10.27, 5.21, 9.21], [6.85, 8.78, 5.39], [10.4, 7.57, 6.55]], "Zr": [[4.3, 7.08, 6.14], [9.41, 9.54, 11.08], [10.11, 10.79, 5.21], [4.45, 4.88, 8.4], [1.78, 7.96, 9.19], [1.66, 4.11, 9.94], [4.26, 8.12, 11.51], [1.18, 0.3, 8.05], [3.99, 10.1, 8.05], [1.59, 9.13, 5.9], [7.38, 3.64, 8.83], [9.81, 3.91, 0.74]]}}, "density": {"method": "The volume that VASP's r²SCAN+rVV10 gave after the learned potential's quench.", "known_error": "It was 4% from the measured density (root mean square) in 45 oxide glasses and dense films.", "g_per_cm3": 5.38}, "thermal_conductivity": {"method": "Calculated by the harmonic theory of Allen and Feldman, in r²SCAN+rVV10 without spin, by our plane-wave PAW DFT code. That relaxed the cell's atoms again at its volume, to 0.003 eV/Å, and found its force constants by perturbation theory, at 500 eV and Γ. They were interpolated to 4×4×4 wavevectors, with the long-ranged forces of the Born charges. A mode's diffusivity sums its couplings to the others by the heat flux, and we gave that sum's delta function a Gaussian's standard deviation of 1 meV, which is four spacings of the lower half of the modes. The modes have Bose–Einstein statistics, and the structure is frozen at every temperature. Anharmonicity, the long free paths of sound waves, any electrons' heat and a film's interfaces are left out.", "known_error": "It usually reads low, and it failed its check on films. For about 55 bulk oxide glasses at room temperature, it gave a median 0.8 of the measured value, and 0.65 to 1.1 for eight in ten. About a quarter of those were measured as diffusivities, which we multiplied by our own heat capacities. For 19 oxide and nitride films the median was 0.8 too, but that range was 0.5 to 1.6, and it predicted the changes between one laboratory's films no better than assuming none. In–Zn and In–Ga–Zn oxides read 0.45 to 0.75, and no oxide of Hf or Zr could be checked. Other temperatures are nearly unchecked, and the cold values can be much lower still, as Si₃N₄'s was at 100 K.", "at_300_k_w_per_m_k": 0.549, "along_x_y_and_z_at_300_k_w_per_m_k": [0.551, 0.532, 0.563], "by_temperature_w_per_m_k": {"100 K": 0.289, "150 K": 0.386, "200 K": 0.459, "250 K": 0.511, "300 K": 0.549, "400 K": 0.597, "500 K": 0.623, "600 K": 0.639}}, "dielectric_response": {"method": "Perturbation theory in r²SCAN+rVV10 by our DFT code, on a shifted 2×2×2 mesh, with the ions' part from the harmonic modes at Γ. One soft mode can dominate that part in a cell.", "known_error": "These weren't themselves checked against measurements. In 356 oxide cells both constants were a median 2% above those of a method in VASP, whose static constant erred by about 25% against measured oxides. That one was 1.6 to 1.8 times too high for five of nine films with much La or Zr, and only 0.4 to 0.6 of the four highest measured constants, those of Nb₂O₅, SrTa₂O₆, LaLuO₃ and a bismuth borate.", "electronic_dielectric_constant": 4.26, "static_dielectric_constant": 17.5, "mean_born_charges_e": {"La": 4.44, "O": -2.25, "Te": 3.93, "Zr": 4.99}}, "run_times": ["r²SCAN+rVV10 relaxation, perturbation theory with a field and Allen–Feldman sums in our DFT code (100 atoms): 803 s on 16 vCPUs (AMD EPYC)."]}